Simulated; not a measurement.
{"formula": "Tl2BiP2S7", "space_group": "C2/c", "property": "relaxed structure and ground state", "method": {"name": "PBE+D3", "program": "dft", "in_general": "The crystal is relaxed with density functional theory in a plane-wave PAW code, using PBE+D3, with spin. That is PBE, a GGA functional, with the D3(BJ) correction for dispersion forces. DFT starts from a learned potential's guess (PET-MAD or PET-OMat) where that lies near the starting structure, and from the starting structure too where the guess goes far. A few collinear magnetic orders are tried wherever a moment survives, and the relaxation keeps the starting symmetry unless such an order lowers it. All this is at 0 K, for perfectly ordered crystals, without zero-point energy, spin–orbit coupling or a Hubbard U.", "caveats": ["Spin–orbit coupling, which is left out, may narrow this gap. In our tests on 266 insulators with bismuth, pooled over methods from PBE and r²SCAN to hybrids and G₀W₀, it took 0.45 eV off the gap in the median, and up to 1.7."]}, "caution": "Some of these results are doubtful; see the notes after them.", "structure": {"cell": {"a": 22.992, "b": 6.679, "c": 18.607, "beta": 121.28}, "sites": [["Tl", "8f", 0.011, 0.0262, 0.3822], ["Tl", "8f", 0.1847, 0.4911, 0.5269], ["Bi", "8f", 0.1607, 0.4534, 0.7422], ["P", "8f", 0.0497, 0.4763, 0.8105], ["P", "8f", 0.1626, 0.0086, 0.135], ["S", "8f", 0.0267, 0.4782, 0.9003], ["S", "8f", 0.0986, 0.2211, 0.8081], ["S", "8f", 0.0979, 0.2305, 0.5838], ["S", "8f", 0.1021, 0.2794, 0.3073], ["S", "8f", 0.1041, 0.2606, 0.0998], ["S", "8f", 0.2179, 0.0314, 0.7646], ["S", "8f", 0.2295, 0.0148, 0.0925]], "relaxed_in": "PBE+D3", "starting_structure": "a measured one from the Crystallography Open Database", "before_relaxation": {"space_group": "C2/c", "cell": {"a": 22.964, "b": 6.694, "c": 18.472, "beta": 121.2}, "sites": [["Tl", "8f", 0.011, 0.0234, 0.3864], ["Tl", "8f", 0.1819, 0.4988, 0.5269], ["Bi", "8f", 0.1605, 0.4558, 0.7454], ["P", "8f", 0.0488, 0.4824, 0.8112], ["P", "8f", 0.1624, 0.0021, 0.1348], ["S", "8f", 0.0242, 0.4837, 0.8996], ["S", "8f", 0.0985, 0.2295, 0.8104], ["S", "8f", 0.0986, 0.2356, 0.5827], ["S", "8f", 0.1015, 0.2754, 0.3088], ["S", "8f", 0.1048, 0.252, 0.0982], ["S", "8f", 0.2168, 0.0349, 0.7642], ["S", "8f", 0.2305, 0.0085, 0.0931]]}}, "values": {"volume_Å3_per_atom": 25.44, "density_g_per_cm3": 4.92, "formation_energy_eV_per_atom": -0.428, "band_gap_eV": 1.96, "least_direct_gap_eV": 2.02, "magnetic_order": "none"}, "measured": ["Measured at 175 K: a = 22.964 Å, b = 6.694 Å, c = 18.472 Å and β = 121.20° (McGuire et al., Chemistry of Materials, 2005; COD 4000519). The relaxed volume is 0.5% larger. In the measured cell, the relaxed fractional coordinates put every atom within 0.09 Å of its measured place."], "notes_on_the_results": {"notes": ["Relaxed Tl₂BiP₂S₇: space group C2/c, 48 atoms in the primitive cell, 25.44 Å³ per atom, 4.92 g/cm³", "Neighbours: Tl1 has 9 S at 3.24 to 3.54 Å [1 more S at 3.96 Å]. Tl2 has 8 S at 3.15 to 3.77 Å [1 more S at 3.98 Å]. Bi has 7 S at 2.79 to 3.05 Å. P1 has 3 S (1 at 2.00 and 2 at 2.05 Å) and 1 P at 2.22 Å. P2 has 4 S at 2.04 to 2.08 Å. S1 has 1 P at 2.00 Å and 3 Tl (1 at 3.15, 1 at 3.33 and 1 at 3.39 Å). S2 and S5 have 1 P at 2.04 to 2.05 Å, 1 Bi at 2.79 to 2.96 Å and 2 Tl at 3.24 to 3.51 Å. S3, S4 and S7 have 1 P at 2.05 to 2.06 Å, 1 Bi at 2.80 to 2.93 Å and 3 Tl at 3.21 to 3.77 Å. S6 has 1 P at 2.08 Å, 2 Bi at 2.91 and 3.05 Å and 1 Tl at 3.34 Å. The shortest Bi–P distance is 3.39 Å and Tl–P 3.59 Å.", "DFT ends in this structure both from the starting structure and from a learned potential's guess.", "Formation energy: −0.428 eV per atom, from hcp Tl (space group P6_3/mmc), rhombohedral Bi (space group R-3m), black P (space group Cmce; measured enthalpies usually start from red P or else from white P, which lies higher) and orthorhombic S₈ (space group Fddd).", "D3's coefficients for Tl aren't steady in this crystal. As its lengths go from 85% to 102%, their change moves D3's energy by 26 meV per atom, by the program s-dftd3. In our tests of HSE06+D3, crystals in which it moved by over 8 meV per atom typically came out 2% larger in volume than in r²SCAN+rVV10, and others 3% smaller. So this cell and its energy may be false.", "Magnetism: no moments survive from a start with parallel spins.", "Band gap (PBE+D3): 1.96 eV, indirect, from the zone-boundary point k = (0.5, 0.5, 0) to a point near k = (0.33, 0, −0.5). The least direct gap is 2.02 eV, at the zone-boundary point k = (1, 0, 0). Spin–orbit coupling, which is left out, may narrow this gap. In our tests on 266 insulators with bismuth, pooled over methods from PBE and r²SCAN to hybrids and G₀W₀, it took 0.45 eV off the gap in the median, and up to 1.7. Here k is in the reciprocal axes of the conventional cell."], "on_the_method": {"caveats": ["D3's coefficients for Tl aren't steady in this crystal. As its lengths go from 85% to 102%, their change moves D3's energy by 26 meV per atom, by the program s-dftd3. In our tests of HSE06+D3, crystals in which it moved by over 8 meV per atom typically came out 2% larger in volume than in r²SCAN+rVV10, and others 3% smaller. So this cell and its energy may be false.", "D3's coefficients change steeply with this crystal's size, which may have given it a false cell, energy, modulus or magnetic order."]}}, "run_times": {"this_calculation": ["The learned potential PET-MAD, first guess at the structure, which DFT may not use (48 atoms): 35 s on 4 vCPUs (AMD EPYC).", "PBE+D3 single point, 2 runs (48 atoms, 10 k-points, spin-polarised): 14 to 17 s each on 16 vCPUs (AMD EPYC).", "PBE+D3 relaxation, 4 runs (48 atoms): from 9 s (9 k-points, 4 steps) to 36 s (10 k-points, 10 steps) on 16 vCPUs (AMD EPYC), summing to 82 s.", "PBE+D3 single point with band energies, 2 runs (48 atoms, 10 k-points): 21 s (bands at 26 k-points) and 42 s (bands at 47 k-points) on 16 vCPUs (AMD EPYC).", "s-dftd3, D3 dispersion energies at several volumes (48 atoms): 2 s on 4 vCPUs (AMD EPYC).", "Together these used 49 vCPU-minutes."]}}